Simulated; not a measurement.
{"formula": "Mo5Cr4", "space_group": "I4/mmm", "property": "magnetocrystalline anisotropy and orbital moments", "method": {"name": "r²SCAN with spin–orbit coupling, in the projected form, by second variation, summed by tetrahedra, without the spins' canting", "program": "dft", "known_error": "On 20 ferromagnetic metals in our tests, given their measured structures and orders, it had the measured easy direction for 16 and the anisotropy constant within a factor of two for 10, but another order can reverse its sign. r²SCAN has no unique form for spins that can tilt. On 60 random magnets with small cells, in the DFT code but with smearing, older PAW data and coarser k-meshes, the spin–orbit part in its multicollinear form, which we trust less, differed from the projected form's by a median of 21%, and had the other sign for 6."}, "notes": ["In the calculated order, spins are opposed in all of the Cr–Cr pairs at 2.62 Å and in none at 2.99 Å. The real crystal's pattern can be another.", "The anisotropy is for 0 K, and includes the dipolar energy. We haven't tested the orbital moments against measurements.", "An element's sites are numbered as they come in the structure.", "The remaining notes are on the crystal's structure and ground state.", "r²SCAN puts the magnetic metals Cr, Fe and Co too low in energy beside many of their compounds, so one that has been made can seem unstable, most of all where that element is among its competing phases.", "r²SCAN can give a metal moments that are too large, or that the real one lacks, and can choose the wrong order."], "structure": {"cell": {"a": 9.196, "c": 3.081}, "sites": [["Mo", "2a", 0, 0, 0], ["Mo", "8h", 0.3309, 0.3309, 0], ["Cr", "8i", 0.3375, 0, 0]], "relaxed_in": "r²SCAN", "starting_structure": "a calculated one from the Alexandria database"}, "values": {"anisotropy_constant_MJ_per_m3": -0.16, "anisotropy_energy_meV_per_magnetic_atom": -0.032, "easy_plane_at_right_angles_to": "c", "direction_is_clear_of_the_k_point_error": true, "orbital_moments_μB": {"spins along c": {"Mo1": -0.005, "Mo2": -0.005, "Cr": -0.012}, "spins along a": {"Mo1": -0.006, "Mo2": -0.005, "Cr": -0.012}}}, "ground_state": {"method": "r²SCAN", "program": "dft", "energy_above_hull_meV_per_atom": 131, "magnetic_order": "antiferromagnetic"}, "notes_on_the_results": {"notes": ["Spin–orbit coupling is added to the collinear state by second variation. In r²SCAN the spin moments within atomic spheres are Mo1 ±0.39, Mo2 ±0.70, Cr ±2.20 μB. The magnetic atoms are taken to be those of Cr.", "The spins lie in the plane at right angles to c. Along c they cost 0.0318 meV per magnetic atom more, so K = −0.157 MJ/m³, to within about 0.020 from the k-points and how they are summed.", "In meV per magnetic atom, the energy along a less that along c is made of −0.0340 from spin–orbit coupling in second variation with smearing, −0.0019 from removing the smearing and +0.0041 from the dipolar fields between the atoms (without a sample's shape). Half the change in each element's spin–orbit energy is Mo −0.0165, Cr −0.0155. That splits what two elements cause together equally between them, and would add up to the first part if second order were exact.", "Orbital moments are means over a site's atoms, projected on orthogonalised (Löwdin) atomic orbitals, in second variation, and positive where parallel to the atom's spin.", "The dipolar part is summed over the spin density of the run without spin–orbit coupling. It leaves out each atom's field on itself, taking an atom to be all the points that lie nearest to it. With touching spheres as the atoms, it would be +0.0038 meV per magnetic atom, in place of +0.0041.", "In its projected form, r²SCAN sees the spin density only along the direction that is being tested, so a tilt of the spins away from that direction has no exchange field. Symmetry lets the spins cant when they lie along some of these directions. The projected form leaves out the energy of that canting, which can exceed the whole anisotropy, and reverse its sign.", "The finest k-mesh has 1,296 points. The directions' energies are summed on it by tetrahedra, which have no smearing but converge more slowly with the k-mesh. The density, the spin and orbital moments and the elements' shares have a Gaussian smearing of 0.1 eV. The PAW data and the cutoff, of 528 eV, are the defaults of the DFT code."]}, "run_times": {"this_property": ["r²SCAN single point (18 atoms, 162 k-points, spin-polarised): 31 s on 8 vCPUs (Intel Xeon).", "NumPy and SciPy, dipolar sum over the spin density: 8 s on 8 vCPUs (Intel Xeon).", "r²SCAN single point with force-theorem magnetic anisotropy, continued from the converged state (18 atoms, 162 k-points, 1,296-point k-mesh for the non-self-consistent bands, spin-polarised): 12 min on 8 vCPUs (Intel Xeon).", "Together these used 1.7 vCPU-hours."]}}